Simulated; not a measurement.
{"formula": "BaAl4O7", "space_group": "Pnma", "property": "point defect", "of": {"defect": "F on O's site", "site": ["O", "4c", 0.3384, 0.25, 0.7082]}, "method": {"name": "HSE06 supercell at one k-point, with the atoms held where r²SCAN left them after a search in PBEsol, and corrected for its size", "program": "VASP 6.6.1, with our DFT code for the band gap and the permittivities, and pydefect 0.10.1 for the correction", "known_error": "Twenty donors' levels were 0.13 eV from measured ones on average, but the eight deeper than 0.1 eV were 0.3 off and the worst 1.2."}, "notes": ["Only the nearest neighbours are listed, so longer bonds may be left out.", "The remaining notes are on the crystal's structure and ground state.", "The gap in r²SCAN is typically 20 to 30% too narrow, by our tests."], "caution": "Some of these results are doubtful; see the notes after them.", "values": {"host_band_gap_eV": 6.03, "stable_charges": null, "transition_levels": [{"charges": "+1/-1", "above_valence_band_eV": null, "below_conduction_band_eV": null}]}, "structure": {"cell": {"a": 10.264, "b": 12.891, "c": 4.898}, "sites": [["Ba", "4c", 0.1664, 0.25, 0.2266], ["Al", "8d", 0.0922, 0.6319, 0.2937], ["Al", "8d", 0.1569, 0.0016, 0.7997], ["O", "4c", 0.3384, 0.25, 0.7082], ["O", "8d", 0.0693, 0.1162, 0.8024], ["O", "8d", 0.1097, 0.6134, 0.6454], ["O", "8d", 0.1899, 0.5312, 0.1453]], "relaxed_in": "r²SCAN", "starting_structure": "a calculated one from the Materials Project"}, "ground_state": {"method": "r²SCAN", "program": "our DFT code", "energy_above_hull_meV_per_atom": 40, "magnetic_order": "none"}, "notes_on_the_results": {"notes": ["Charges from +1 to −1 were calculated, in a supercell of 96 atoms whose images lie 9.8 Å apart. There, at one mean-value k-point, away from Γ, VASP relaxed 13 defect structures with PBEsol, and then, with r²SCAN, the best at each charge that the defect held. A relaxation stops, often at its first step in the second functional, once it is predicted to gain under 4 meV more in the first or 8 meV in the second, and that gain is counted. One that runs out of steps may have up to 50 meV left. The size correction (after Kumagai and Oba) uses a static permittivity of 8.6 to 16.8 by axis. Of three sites it is on the one that is lowest at a charge of +1, by 0.05 and 1.08 eV in PBEsol. Its other charges were started only there, and on another site its levels may differ. Of the four sites that O has, only three were calculated.", "VASP then ran HSE06 on two of the defect's structures and on the perfect cell, with the atoms held. Those are the states that were stable in r²SCAN or might become so, and the hybrid hasn't tested any other charge. The valence-band top is the perfect cell's highest level, moved by r²SCAN's step from its k-point to the true top, and the gap of 6.0 eV is HSE06's by our DFT code.", "As the Fermi level rises through the gap, the defect's charge seems to go from +1 to −1. (+1/−1) isn't settled: at a charge of 0, the search for a trapped electron found only one that has at most a quarter of its orbital on any one atom, and whose depth this method can't give. Such a carrier can still be a small polaron that one atom shares with its neighbours. By r²SCAN or r²SCAN+rVV10, with the self-interaction taken out, most that we examined had over two thirds of their orbital on seven atoms. Whatever that state's energy, the charges +1 and −1 cross 5.29 eV above the valence-band top and 0.75 eV below the conduction-band bottom, so the donor level is at least that deep. The charge of −1 may not be stable at all, since the state at a charge of 0 may lie lower.", "Counting from the valence-band top, the study from r²SCAN's energies, in the same gap, has (+1/−1) unsettled at 5.35 eV.", "At a charge of +1, it has 2 Al at 1.80 Å, where O had 2 Al at 1.73 Å. At a charge of −1, it has 2 Al at 1.95 to 2.17 Å and 1 Ba at 2.51 Å, where O had 2 Al at 1.73 Å, and lies 1.3 Å off the site, and 2 O atoms have moved 0.9 Å off their sites.", "HSE06 often makes so wide a gap too narrow, by a few tenths of an eV or, in the widest, by over 2 eV, so levels may lie further from one edge or both than is given, and one just inside the true gap may be missed.", "The remaining notes are on the crystal's structure and ground state.", "The crystal's relaxation began in space group Pmc2_1 with 48 atoms in the primitive cell, and ended within 0.03 Å of the higher symmetry of space group Pnma.", "Another structure of this formula, one built by analogy with a form of SrAl₄O₇, in space group C2/c, lies 24 meV per atom below the crystal."]}, "run_times": {"this_property": ["Our DFT code, r²SCAN single point (48 atoms, 16 k-points): 42 s on 4 vCPUs (Intel Xeon).", "Our DFT code, r²SCAN single point (48 atoms, 72 k-points): 41 s on 16 vCPUs (Intel Xeon).", "Our DFT code, HSE06 single point with band energies (48 atoms, 8 k-points, bands at 1 k-point): 91 s on 32 vCPUs (AMD EPYC).", "Our DFT code, r²SCAN single point with band energies (48 atoms, 32 k-points, bands at 4 k-points): 15 s on 16 vCPUs (AMD EPYC).", "Our DFT code, r²SCAN DFPT Γ-point phonons, permittivity and Born charges with their ground state (48 atoms, 16 k-points, further k-points of its own for the field's response): 4.8 min on 16 vCPUs (Intel Xeon).", "pydefect, finite-size charge corrections, 17 runs: 2 to 3 s each on 4 vCPUs, summing to 38 s.", "Its runs, timed or not, include those on the perfect crystal, and the semilocal search for the defect's structures."]}}